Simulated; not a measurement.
{"formula": "Rh2In5", "space_group": "C2/m", "property": "plasma frequency and Fermi velocity", "method": {"name": "r²SCAN", "program": "The DFT code and BoltzTraP2 26.3.1", "known_error": "In our tests on 28 metals, its plasma frequencies missed the measured ones by 13% in the median and were mostly too high, most of all in the magnets Fe and FeSn, at 1.7 and 2.6 times the measured."}, "notes": ["BoltzTraP2 interpolated the bands from 1101 irreducible k-points. The sums over the Fermi surface are at 300 K, without spin–orbit coupling. The plasma frequency is Drude's, unscreened. All electrons are taken to have one mean free path λ, which isn't calculated. Correlations that make electrons heavier are left out."], "caution": "The crystal's structure or ground state is in some doubt; see the notes after the results.", "structure": {"cell": {"a": 9.608, "b": 4.102, "c": 7.928, "beta": 114.33}, "sites": [["Rh", "4i", 0.3479, 0, 0.7886], ["In", "2a", 0, 0, 0], ["In", "4i", 0.1235, 0, 0.4349], ["In", "4i", 0.3511, 0, 0.182]], "relaxed_in": "r²SCAN", "starting_structure": "a calculated one from the Alexandria database"}, "values": {"plasma_frequency_eV": 4.01, "rms_fermi_velocity_1e5_m_per_s": 6.7, "resistivity_times_mean_free_path_1e-16_ohm_m2": 22.4, "lowest_plasma_frequency_eV": 3.05, "highest_plasma_frequency_eV": 4.92, "resistivity_times_mean_free_path_along_best_axis_1e-16_ohm_m2": 17.1, "resistivity_times_mean_free_path_along_worst_axis_1e-16_ohm_m2": 32.4}, "ground_state": {"method": "r²SCAN", "program": "dft", "energy_above_hull_meV_per_atom": 57, "magnetic_order": "none"}, "notes_on_the_results": {"notes": ["The plasma frequency is 4.92 eV along b, 3.84 at 15° from c and 3.05 at 15° from the normal to the bc plane, with a root mean square of 4.01. On their own k-mesh, these sums have 0.28 states per eV and atom at the Fermi level.", "The resistivity times λ is 17.1 × 10⁻¹⁶ Ω m² along b, 22.3 at 19° from c and 32.4 at 19° from the normal to the bc plane, with a harmonic mean of 22.4.", "The remaining notes are on the crystal's structure and ground state.", "Learned potentials relaxed some other structures of this formula and put them higher, and DFT didn't calculate them, so one may still be lower."]}, "run_times": {"this_property": ["r²SCAN single point with band energies, 5 runs (7 atoms, 375 k-points): from 10 s (bands at 164 k-points) to 17 s (bands at 1,101 k-points) on 16 vCPUs (AMD EPYC), summing to 66 s.", "BoltzTraP2, band interpolation and Boltzmann transport, 3 runs (7 atoms, 4 bands): from 7 s (164 irreducible k-points) to 15 s (1,101 irreducible k-points) on 4 vCPUs (AMD EPYC), summing to 31 s.", "Together these used 20 vCPU-minutes."]}}